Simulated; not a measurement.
{"formula": "CuCoHfS4", "space_group": "Imma", "property": "band gap under pressure", "method": {"name": "r²SCAN, from cells of slightly less and more volume with the shape and atoms relaxed, at 0 K", "program": "dft", "known_error": "In our tests of r²SCAN on nine mostly stiff crystals without moments, the gap's dE/d ln V was on average 1.0 eV from the measured one and its dE/dP 7 meV per GPa, though a soft crystal's error per GPa can be many times that."}, "notes": ["The slopes leave out spin–orbit coupling, which can change them.", "The remaining notes are on the crystal's structure and ground state.", "r²SCAN puts Cu's and Ag's filled d levels too high, so such a compound's gap is typically 0.6 to 1.1 eV too narrow, and can close."], "caution": "Some of these results are doubtful; see the notes after them.", "structure": {"cell": {"a": 7.086, "b": 7.061, "c": 9.896}, "sites": [["Cu", "4e", 0, 0.25, 0.619], ["Co", "4a", 0, 0, 0], ["Hf", "4c", 0.25, 0.25, 0.25], ["S", "8h", 0, -0.0011, 0.2362], ["S", "8i", 0.2192, 0.25, 0.9957]], "relaxed_in": "r²SCAN", "starting_structure": "a guess, made by putting other elements into a known structure and scaling its cell"}, "values": {"gap_slope_with_pressure_meV_per_GPa": -9.1, "gap_slope_with_log_volume_eV": 0.91, "least_direct_gap_slope_with_log_volume_eV": 2.4, "hydrostatic_bulk_modulus_GPa": 101}, "ground_state": {"method": "r²SCAN", "program": "dft", "energy_above_hull_meV_per_atom": 54, "band_gap_eV": 0.33, "band_gap_with_spin_orbit_eV": 0.32, "magnetic_order": "none"}, "notes_on_the_results": {"notes": ["With 1% less and more volume (steps of 0.01 in ln V), and the shape and atoms relaxed, the pressure changes by +1.03 and −0.98 GPa, which is a bulk modulus of 101 GPa. Each 1% of volume changes a by 0.32%, b by 0.30% and c by 0.38%.", "The r²SCAN gap changes by −10 meV when squeezed and by +9 meV when stretched, so dE/d ln V is 0.91 eV and dE/dP is −9.1 meV per GPa.", "The least direct gap changes by −24 meV when squeezed and by +24 meV when stretched, so its dE/d ln V is 2.40 eV and its dE/dP is −23.8 meV per GPa.", "A slope of under 1 eV in the volume is within the method's error, so even its sign is unsure."]}, "run_times": {"this_property": ["r²SCAN relaxation in a fixed cell, 8 runs (14 atoms, 180 k-points): from 10 s (1 step) to 29 s (4 steps) on 16 vCPUs (AMD EPYC), summing to 2.1 min.", "r²SCAN single point with band energies, 3 runs (14 atoms, bands at 20 k-points): from 22 s (5×5×5 k-mesh) to 22 s (108 k-points) on 4 vCPUs (AMD EPYC), summing to 66 s.", "Together these used 39 vCPU-minutes."]}}